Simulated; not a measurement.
{"formula": "Sr2Mn2SnO8", "space_group": "C2/m", "property": "electric field gradients and quadrupole couplings", "method": {"name": "r²SCAN+U (U = 1.7 eV on Mn)", "program": "dft", "known_error": "In our tests on 74 crystals, none a known magnet or with a U, 83 quadrupole couplings lay typically 10% from the measured ones, but small ones can be far off, and in four salts with nearly degenerate d orbitals Fe's Mössbauer splittings were mostly 1.6 to 3 times too large."}, "notes": ["The gradients are for atoms at rest. Vzz is the tensor's principal value of largest size. A coupling is the size of eQVzz/h, for the isotope's tabulated quadrupole moment Q (Stone, IAEA, INDC(NDS)-0833, 2021). A site's number counts its element's sites in the structure's order.", "Spin–orbit coupling is left out, which can move the gradients at and beside Sn. In our tests it moved some heavy elements' by next to nothing, and Bi's in Bi₂Se₃ by over half.", "The gradients are those of the magnetic state, whose order, uneven filling of the orbitals or slight distortion can give a site a gradient or an asymmetry that the structure's symmetry forbids. Where it makes a site's atoms differ, the largest is given. An NQR line leaves out the hyperfine field of that order, which would split it.", "The remaining notes are on the crystal's structure and ground state.", "In our tests on oxides, the gap in r²SCAN with a U missed measured ones by 0.5 eV on average, and was about as often too wide as too narrow.", "r²SCAN+U can choose the wrong magnetic order, or give one to a crystal that really has none."], "caution": "Some of these results are doubtful; see the notes after them.", "values": {"sites": {"Sr": {"Vzz_1e21_V_per_m2": -11.5, "asymmetry": 0.5, "isotope": "87Sr", "quadrupole_coupling_size_MHz": 85.1, "highest_NQR_line_MHz": 13.9}, "Mn": {"Vzz_1e21_V_per_m2": -4.04, "asymmetry": 0.83, "Vzz_axis": "towards a neighbouring O", "isotope": "55Mn", "quadrupole_coupling_size_MHz": 32.2, "highest_NQR_line_MHz": 8.77}, "Sn": {"Vzz_1e21_V_per_m2": 11.8, "asymmetry": 0.86}, "O1": {"Vzz_1e21_V_per_m2": -5.22, "asymmetry": 0.15, "isotope": "17O", "quadrupole_coupling_size_MHz": 3.23, "highest_NQR_line_MHz": 0.966}, "O2": {"Vzz_1e21_V_per_m2": -10.3, "asymmetry": 0.39, "isotope": "17O", "quadrupole_coupling_size_MHz": 6.38, "highest_NQR_line_MHz": 1.86}, "O3": {"Vzz_1e21_V_per_m2": -7.8, "asymmetry": 0.87, "isotope": "17O", "quadrupole_coupling_size_MHz": 4.83, "highest_NQR_line_MHz": 1.3}}}, "structure": {"cell": {"a": 11.716, "b": 5.927, "c": 5.321, "beta": 109.77}, "sites": [["Sr", "4i", 0.2775, 0, 0.3213], ["Mn", "4g", 0, 0.2605, 0], ["Sn", "2c", 0, 0, 0.5], ["O", "4i", 0.0936, 0, 0.9122], ["O", "4i", 0.405, 0, 0.0445], ["O", "8j", 0.0973, 0.2323, 0.368]], "relaxed_in": "r²SCAN+U (U = 1.7 eV on Mn)", "starting_structure": "a calculated one from the Open Quantum Materials Database"}, "ground_state": {"method": "r²SCAN+U", "program": "dft", "energy_above_hull_meV_per_atom": 53, "magnetic_order": "antiferromagnetic"}, "notes_on_the_results": {"notes": ["By Löwdin's projections, Mn's d orbitals hold 4.97 electrons, and dxy + dx²−y² − (dxz + dyz)/2 − dz² is −0.05, with z along the axis of Vzz. These counts move charge from anions to cations, so they compare only between sites with like neighbours, and to about 0.03 electron. A positive imbalance makes Vzz more positive, but uneven p orbitals, which aren't counted, often outweigh it.", "Where the asymmetry is near 1, Vzz's sign and axis say little."]}, "run_times": {"this_property": ["r²SCAN+U single point with electric field gradients (26 atoms, 120 k-points, spin-polarised): 30 s on 16 vCPUs (AMD EPYC).", "r²SCAN+U single point (26 atoms, 120 k-points, spin-polarised): 35 s on 16 vCPUs (AMD EPYC).", "Together these used 17 vCPU-minutes."]}}